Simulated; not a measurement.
{"formula": "La2ScPd3Ga4", "space_group": "P-4m2", "property": "optical response and colour of a metal", "method": {"name": "r²SCAN", "program": "dft", "known_error": "In our tests on 21 metals, its reflectance near 633 nm missed the measured one by 4 percentage points in the median, but by 19 to 28 in copper, TiN and AuAl₂, and in an earlier test by 38 in VN."}, "notes": ["The spectrum is that of independent particles, without local fields or spin–orbit coupling. The free electrons' damping isn't calculated, but taken as 0.1 eV. The transitions between bands are smeared by 0.1 eV, and their lifetimes, which would smooth peaks and dips, are left out.", "A reflectance is a flat surface's at normal incidence, and the colour is that of its mirror reflection in daylight. They and ε are means over polarisations. The film is free-standing and has that mean ε, and the sunlight is AM1.5G. The sphere is far smaller than the wavelength, and a value for a range is a mean over photon energy.", "r²SCAN misplaces the f levels of La, so the transitions from or to them are unreliable.", "The lowest plasmon is taken as the first energy at which ε₁ rises through zero with an ε₂ under 2, or under 5 if that zero is sharp. The strongest peak of energy loss can lie far higher. Over 8 eV ε₁ often grazes zero, so the plasmon can be many eV wide, and another zero could have counted. Its energy hasn't been tested against measurement."], "values": {"unscreened_plasma_energy_of_free_electrons_eV": 3.82, "least_unscreened_plasma_energy_over_polarisations_eV": 1.89, "polarisation_of_plasmon_and_onset": "across c", "lowest_plasmon_eV": 13.08, "interband_onset_eV": null, "reflectance_percent": {"450 nm": 49, "550 nm": 54, "633 nm": 64, "650 nm": 66}, "permittivity_at_633_nm": {"ε1": -9.0, "ε2": 14}, "interband_ε2": {"0.5 eV": 78, "0.75 eV": 51, "1 eV": 42, "1.25 eV": 26, "1.5 eV": 25, "2 eV": 13, "3 eV": 8.4, "5 eV": 6.5}, "plasmonic_quality_−ε1/ε2_at_633_nm": 0.67, "colour_CIELAB": {"L*": 79, "a*": 4, "b*": 7, "C*": 8}, "sunlight_absorbed_by_an_opaque_piece_percent": 37, "daylight_through_a_10_nm_film_percent": 34, "width_of_hyperbolic_range_eV": 0.0, "absorption_of_a_small_sphere_in_water_um2_per_um3": {"400 to 700 nm": 24, "700 to 1350 nm": 4.9}, "mean_interband_ε2_from_800_to_2500_nm": 41}, "structure": {"cell": {"a": 4.272, "c": 11.277}, "sites": [["La", "2g", 0, 0.5, 0.2646], ["Sc", "1a", 0, 0, 0], ["Pd", "1b", 0.5, 0.5, 0], ["Pd", "2g", 0, 0.5, 0.6233], ["Ga", "1c", 0.5, 0.5, 0.5], ["Ga", "1d", 0, 0, 0.5], ["Ga", "2g", 0, 0.5, 0.8459]], "relaxed_in": "r²SCAN", "starting_structure": "a calculated one from the Alexandria database"}, "ground_state": {"method": "r²SCAN", "program": "dft", "energy_above_hull_meV_per_atom": 83, "magnetic_order": "none"}, "notes_on_the_results": {"notes": ["The free electrons' plasma energy is 3.82 eV (4.5 across c and 1.9 along c). The plasmon is given for light polarised across c, where the crystal conducts best. That polarisation's ε₁ first rises through zero at 3.87 eV, but with an ε₂ of 6.5 that is too damped to count as a plasmon. The lowest zero that is sharp, or has little loss, is the plasmon at 13.08 eV.", "For light polarised across c, the ε₂ of the transitions between bands is already over 1 at 0.3 eV, the lowest energy that is looked at, so no onset is given. A clear window, in which it stays under 1 just above the plasmon, is looked for only where the plasmon lies under 5 eV.", "At 633 nm, depending on the polarisation, it reflects 63% across c and 66% along c, a contrast of 4 points by the unrounded values.", "The absorption of a small sphere of it in water has no strong, clear peak between 0.5 and 5 eV, but rises to 64 μm² per μm³ by 5 eV. The sphere's plasmon needs ε₁ near −3.5 and a small ε₂.", "From 4.62 eV to 5.31 eV, ε₁ is negative for one polarisation and positive for another, and that is the widest of several such stretches. But to count as hyperbolic it has to be larger in size than ε₂ in both, and no such range is 0.05 eV wide. Within that stretch it comes nearest at 5.12 eV, where ε is 0.66 + 6.6i across c and −1.2 + 6.8i along c."]}, "run_times": {"this_property": ["r²SCAN single point with independent-particle optics (10 atoms, 294 k-points, 147-point k-mesh for the optics, 176 bands, k·p interpolation between the k-points): 3.0 min on 4 vCPUs (Intel Xeon)."]}}